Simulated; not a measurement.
{"reaction": "Ga(OtBu) → Ga(OH) + Me2C=CH2", "what": "Loss of an alkene from OtBu in (tert-butoxo)gallium, in the gas", "ligands": {"OtBu": "tert-butoxo", "OH": "hydroxo"}, "about": "Each species is calculated as one uncharged molecule in vacuum, in its lowest form found, whatever its form in a real solid, liquid or vapour. Molecules are chosen to fill series, and some have never been made.", "series": ["Loss of an alkene from OtBu in M(OtBu), in the gas", "Loss of an alkene from X in GaX, in the gas"], "method": {"program": "The DFT code, in Gaussian basis sets, with all electrons and scalar relativity (X2C).", "structures": "Shapes, conformers and spins were searched with the learned potential OrbMol-v2. The lowest few of each spin were then relaxed in PBE0-D3(BJ), which also gave the harmonic vibrations. That used x2c-TZVPPall on C and H, and the energies' basis on other atoms.", "energies": "Single points on those structures, each with a search for lower electronic states, in x2c-TZVPPall (quadruple zeta from K on) with added diffuse functions, and with no counterpoise correction. Open shells are unrestricted, and so is a singlet where that lowers it. Each species has the spin that is lowest in ωB97M-V, which is the main method. ωB97M(2) is a double hybrid.", "CCSD(T)": "On restricted Hartree–Fock orbitals, in x2c-TZVPPall, plus MP2's change on going to x2c-QZVPPall with added diffuse functions. Hf to Hg instead have cc-pwCVTZ-PP and cc-pwCVQZ-PP, with core potentials. The valence is correlated, with any shells just under it, and the rest is frozen. It isn't extrapolated to a complete basis.", "thermal_terms": "An ideal gas at 1 bar, of rigid rotors with PBE0-D3(BJ)'s unscaled harmonic vibrations. The entropy of modes under about 100 cm⁻¹ is damped by Grimme's formula. Only one conformer counts, so entropies and free energies of floppy molecules are rough. All the methods share these terms, and the spin–orbit shift.", "charges_and_bond_orders": "Intrinsic charges and spin populations come from the DFT code's own form of intrinsic atomic orbitals, and bond orders are Wiberg–Mayer indices in similar orbitals.", "spin_orbit_coupling": "Only degenerate radicals' first-order lowering is counted, from their PBE0 orbitals, or for a free atom from the DFT code's built-in PBE atom."}, "check_against_measurements": "This kind of step is unchecked, as the check had no such case. On 16 measured enthalpies of reductive elimination (of H2, CH4, SiH4 or a halogen, mostly from groups 13 and 14), ωB97M-V is off by a mean of 11 kJ/mol (3.7%), and passes the marks that were set beforehand.", "check_of_the_search": "Of 139 random reactions that were searched again, with 2.5 times the effort and other random starts, 0 of 263 species and 2 of 32 saddles came out over 4 kJ/mol lower. The largest fall in a barrier was 41 kJ/mol (13%). The reaction enthalpies moved by a mean of 0.1 kJ/mol (0.04%). That leaves out 1 whose repeat hadn't ended.", "products_less_reactants": {"enthalpy_at_298_K_kJ_per_mol": {"ωB97M-V": 57.7, "PBE0-D3(BJ)": 65.0, "r²SCAN-D4": 63.5, "ωB97M(2)": 61.9, "CCSD(T)": 58.4}, "agreement": "The 5 values agree on its sign. They span 7 kJ/mol, or 13% of ωB97M-V's.", "its_parts_kJ_per_mol": {"ωB97M-V electronic energy": 68.6, "spin–orbit shift": 0.0, "PBE0-D3(BJ) zero-point energy": -13.9, "heating to 298 K": 3.1}, "PBE0-D3(BJ)_entropy_at_298_K_J_per_mol_K": 162, "ωB97M-V_Gibbs_energy_at_1_bar_kJ_per_mol": {"298 K": 10, "500 K": -25, "700 K": -60}, "D3(BJ)_dispersion's_part_of_PBE0's_value_kJ_per_mol": 11.6}, "barrier": {"path": "One step, in the reactant's spin, in which a hydrogen moves from the alkyl group's second carbon to the ligand's donor atom, whose bond to that group breaks. No other mechanism was searched, and one may be faster.", "search": "It's the lowest found in 16 tries with the learned potential OrbMol-v2, refined in PBE0-D3(BJ). Only the potential's own saddle, which lies close by, was followed downhill to both sides.", "check_against_measurements": "This kind of step is unchecked, as the check had no such case. A check on 9 measured activation energies (of β-hydride elimination from alkyls of B, Al and Ga, and of the decay of SiH4, Si2H6 and GeH4) missed its marks, as only 5 gave a saddle in PBE0. With ωB97M-V added for such saddles, 9 of the same cases give one, and ωB97M-V is off by a mean of 10 kJ/mol (6.3%), and most on Si2H6, whose saddle lies under its products. Its changes between like molecules are 83% off, and too few are clear for a verdict.", "from_the_separate_reactants_to_the_saddle_without_tunnelling": {"enthalpy_at_298_K_kJ_per_mol": {"ωB97M-V": 256.1, "PBE0-D3(BJ)": 248.0, "r²SCAN-D4": 231.9, "ωB97M(2)": 254.3, "CCSD(T)": 260.8}, "agreement": "The 5 values agree on its sign. They span 29 kJ/mol, or 11% of ωB97M-V's.", "its_parts_kJ_per_mol": {"ωB97M-V electronic energy": 274.7, "spin–orbit shift": 0.0, "PBE0-D3(BJ) zero-point energy": -19.1, "heating to 298 K": 0.6}, "PBE0-D3(BJ)_entropy_at_298_K_J_per_mol_K": 2, "ωB97M-V_Gibbs_energy_at_1_bar_kJ_per_mol": {"298 K": 255, "500 K": 255, "700 K": 254}, "D3(BJ)_dispersion's_part_of_PBE0's_value_kJ_per_mol": 0.2}, "saddle_in_PBE0-D3(BJ)": {"imaginary_wavenumber_cm⁻¹": 1766, "breaking": [{"bond": "C–H", "length_Å": 1.299, "order": 0.46}, {"bond": "O–C", "length_Å": 2.052, "order": 0.31}], "forming": [{"bond": "O–H", "length_Å": 1.356, "order": 0.3}], "moving_hydrogen's_intrinsic_charge_e": 0.33, "centre's_intrinsic_charge_e": 0.35, "atoms_Å": "Ga 0.000 0.000 0.000; C -2.647 -2.594 -1.988; C -2.966 -1.216 -2.035; C -2.622 -0.417 -3.238; C -3.979 -0.660 -1.102; O -1.286 -0.825 -0.923; H -1.673 -2.065 -1.310; H -3.242 -3.229 -1.342; H -2.258 -3.053 -2.891; H -2.514 0.641 -3.008; H -3.442 -0.534 -3.958; H -1.709 -0.784 -3.704; H -3.968 -1.188 -0.151; H -3.835 0.405 -0.931; H -4.965 -0.807 -1.561"}}, "rates": {"method": "Transition-state theory for this one path, with no tunnelling or recrossing. It's capped where the step or its reverse would outrun the collisions of hard spheres 5 Å across. It's the forward rate alone, in the high-pressure limit, so a small molecule at a reactor's pressure can be far slower, and a surface far faster. The rates aren't checked against measurements, and an error of 10 kJ/mol changes one 8-fold at 300 °C. The methods share their entropies, whose error can be tenfold too, and isn't in the spread.", "200 °C": {"log10_of_the_rate_per_s": {"ωB97M-V": -15.1, "PBE0-D3(BJ)": -14.2, "r²SCAN-D4": -12.5, "ωB97M(2)": -14.9, "CCSD(T)": -15.6}, "spread_across_methods_in_powers_of_ten": 3.2, "in_ωB97M-V": {"set_by": "the saddle", "ΔH_kJ_per_mol": 257, "log10_of_the_prefactor_of_exp(−ΔH/RT)_per_s": 13.2}}, "300 °C": {"log10_of_the_rate_per_s": {"ωB97M-V": -10.1, "PBE0-D3(BJ)": -9.4, "r²SCAN-D4": -7.9, "ωB97M(2)": -9.9, "CCSD(T)": -10.5}, "spread_across_methods_in_powers_of_ten": 2.6, "in_ωB97M-V": {"set_by": "the saddle", "ΔH_kJ_per_mol": 257, "log10_of_the_prefactor_of_exp(−ΔH/RT)_per_s": 13.3}}, "400 °C": {"log10_of_the_rate_per_s": {"ωB97M-V": -6.6, "PBE0-D3(BJ)": -5.9, "r²SCAN-D4": -4.7, "ωB97M(2)": -6.4, "CCSD(T)": -6.9}, "spread_across_methods_in_powers_of_ten": 2.2, "in_ωB97M-V": {"set_by": "the saddle", "ΔH_kJ_per_mol": 257, "log10_of_the_prefactor_of_exp(−ΔH/RT)_per_s": 13.4}}}, "species": [{"species": "Ga(OtBu)", "name": "(tert-butoxo)gallium", "formula": "C4H9GaO", "spin": "singlet", "spins_tried": ["singlet", "triplet"], "starts_relaxed": {"by the learned potential": 30, "by DFT, until clearly higher": 3}, "in_PBE0-D3(BJ)": {"bonds_to_the_centre": [{"ligand": "OtBu", "count": 1, "distances_Å": {"Ga–O": 1.788}, "bond_order": 1.02, "relaxed_force_constant_N_per_m": 273, "ligand's_intrinsic_charge_e": -0.41}], "centre's_charge_e": {"intrinsic": 0.41, "Bader": 0.68}, "dipole_moment_D": 0.65, "highest_filled_level_eV": -7.05, "orbital_gap_eV": 6.07, "zero_point_energy_kJ_per_mol": 327.2, "entropy_at_298_K_J_per_mol_K": 375, "strongest_harmonic_infrared_bands_[cm⁻¹,km/mol]": [[1042, 250], [1227, 216], [1384, 49], [3042, 49], [3131, 133]], "atoms_Å": "Ga 0.000 0.000 0.000; C -1.850 -2.650 -2.373; C -1.877 -1.135 -2.209; C -1.755 -0.456 -3.567; C -3.167 -0.704 -1.519; O -0.773 -0.757 -1.424; H -0.913 -2.957 -2.840; H -1.923 -3.135 -1.398; H -2.679 -2.994 -2.995; H -1.760 0.629 -3.447; H -2.580 -0.736 -4.225; H -0.817 -0.744 -4.045; H -3.246 -1.177 -0.538; H -3.179 0.380 -1.386; H -4.044 -0.986 -2.106"}}, {"species": "Ga(OH)", "name": "hydroxogallium", "formula": "HGaO", "spin": "singlet", "spins_tried": ["singlet", "triplet"], "starts_relaxed": {"by the learned potential": 14, "by DFT, until clearly higher": 6}, "in_PBE0-D3(BJ)": {"bonds_to_the_centre": [{"ligand": "OH", "count": 1, "distances_Å": {"Ga–O": 1.805}, "bond_order": 0.97, "relaxed_force_constant_N_per_m": 294, "ligand's_intrinsic_charge_e": -0.48}], "centre's_charge_e": {"intrinsic": 0.48, "Bader": 0.7}, "dipole_moment_D": 1.39, "highest_filled_level_eV": -7.16, "orbital_gap_eV": 5.98, "zero_point_energy_kJ_per_mol": 30.0, "entropy_at_298_K_J_per_mol_K": 247, "strongest_harmonic_infrared_bands_[cm⁻¹,km/mol]": [[463, 93], [633, 120], [3922, 51]], "atoms_Å": "Ga 0.000 0.000 0.000; O -0.190 -1.618 -0.779; H 0.450 -2.329 -0.811"}}, {"species": "Me2C=CH2", "name": "isobutene", "formula": "C4H8", "smiles": "C=C(C)C", "spin": "singlet"}], "run_times": ["search over shapes, conformers and spins, with the learned potential OrbMol-v2, 3 runs (3 to 15 atoms): 12 to 36 s each on 4 vCPUs (AMD EPYC, Intel Xeon).", "PBE0-D3(BJ) relaxations and vibrations, in the DFT code (15 atoms): 212 s on 8 vCPUs (AMD EPYC).", "single points in four functionals, with PBE0's charges and bond orders, in the DFT code, 2 runs (15 atoms): 63 to 69 s each on 8 vCPUs (AMD EPYC).", "PBE0-D3(BJ) relaxations and vibrations, in the DFT code, 2 runs (3 to 12 atoms): 16 to 70 s each on 4 vCPUs (AMD EPYC).", "single points in four functionals, with PBE0's charges and bond orders, in the DFT code, 2 runs (3 to 12 atoms): 30 to 53 s each on 4 vCPUs (AMD EPYC).", "CCSD(T) in a triple-zeta basis, and MP2 in a quadruple-zeta one, in the DFT code, 2 runs (15 atoms): 71 to 95 s each on 16 vCPUs (AMD EPYC).", "CCSD(T) in a triple-zeta basis, and MP2 in a quadruple-zeta one, in the DFT code (3 atoms): 7 s on 4 vCPUs (AMD EPYC).", "CCSD(T) in a triple-zeta basis, and MP2 in a quadruple-zeta one, in the DFT code (12 atoms): 16 s on 8 vCPUs (AMD EPYC).", "search for the saddle point, with the learned potential OrbMol-v2 (15 atoms): 91 s on 4 vCPUs (Intel Xeon).", "PBE0-D3(BJ) saddle search and vibrations, in the DFT code (15 atoms): 84 s on 8 vCPUs (AMD EPYC)."]}